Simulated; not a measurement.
{"formula": "CaSn5Te6", "space_group": "C2/m", "property": "Seebeck coefficient against doping and temperature", "of": {"carriers": "holes"}, "method": {"name": "Boltzmann equation at a constant relaxation time, on HSE06's bands with spin–orbit coupling, as our own script fitted them to its levels and r²SCAN's", "program": "The DFT code and BoltzTraP2 26.3.1", "known_error": "In our tests on 16 doped crystals with gaps under 1 eV in r²SCAN, it missed 66 measured coefficients by 20 μV/K in the median, and nine in ten by under 70."}, "notes": ["BoltzTraP2 interpolated the bands from 506 k-points that symmetry leaves distinct, and misses further points near the edges by about 4 meV.", "Each mass is that of one parabolic band with as many holes and the same conductivity or Seebeck coefficient. Those are of the holes alone, and count the undoped crystal's own among them.", "The values without an axis are for grains of all orientations side by side. In so low a symmetry the axes are the conductivity's principal ones, which are found anew at each doping and temperature.", "While one sign of carrier conducts, the coefficient depends on how the relaxation time changes with energy, and not on its length. The second set of values has scattering in proportion to the density of states, which in doped crystals missed measurements by more, nearly always falling short, and sometimes had the wrong sign.", "Doping only moves the Fermi level in the static crystal's bands, which is crude at 10²¹ per cm³. Phonon drag and polarons are left out, and whether the crystal can be so doped or so heated isn't calculated.", "The remaining notes are on the crystal's structure and ground state.", "The ground state's two gaps alone don't show whether spin–orbit coupling has inverted the bands.", "Without spin–orbit coupling, a narrow gap in r²SCAN+rVV10 of a compound of Sb, Te, Hg or Tl can be too wide as well as too narrow.", "With spin–orbit coupling a gap in r²SCAN+rVV10 is usually too narrow, unless the bands are inverted, so it needn't be nearer the real one than the gap without."], "caution": "Some of these results are doubtful; see the notes after them.", "structure": {"cell": {"a": 7.772, "b": 13.464, "c": 7.777, "beta": 109.44}, "sites": [["Ca", "2a", 0, 0, 0], ["Sn", "2d", 0, 0.5, 0.5], ["Sn", "4g", 0, 0.3319, 0], ["Sn", "4h", 0, 0.1641, 0.5], ["Te", "4i", 0.2506, 0, 0.7516], ["Te", "8j", 0.2498, 0.1667, 0.2497]], "relaxed_in": "r²SCAN+rVV10", "starting_structure": "a calculated one from the Alexandria database"}, "values": {"net_doping_per_cm3": [1e+18, 1e+19, 1e+20, 1e+21], "seebeck_coefficient_microvolt_per_K": {"300 K": [257, 153, 95, 38], "600 K": [465, 298, 168, 65], "900 K": [219, 379, 225, 88]}, "seebeck_coefficient_with_scattering_by_density_of_states_microvolt_per_K": {"300 K": [170, 11, 14, -12], "600 K": [290, 112, 18, -7], "900 K": [191, 195, 56, 1]}, "seebeck_coefficient_by_axis_microvolt_per_K": {"best conducting": {"300 K": [249, 143, 87, 32], "600 K": [448, 281, 156, 58], "900 K": [212, 363, 212, 81]}, "second": {"300 K": [258, 143, 100, 41], "600 K": [461, 294, 173, 70], "900 K": [264, 384, 230, 93]}, "third": {"300 K": [280, 195, 100, 42], "600 K": [505, 332, 180, 68], "900 K": [182, 397, 237, 90]}}, "conductivity_over_relaxation_time_1e18_per_ohm_m_s": {"300 K": [0.24, 2.0, 14, 82], "600 K": [0.17, 1.6, 13, 75], "900 K": [0.3, 1.2, 10, 67]}, "conductivity_over_relaxation_time_by_axis_1e18_per_ohm_m_s": {"best conducting": {"300 K": [0.37, 2.8, 18, 89], "600 K": [0.23, 2.1, 15, 81], "900 K": [0.38, 1.5, 13, 73]}, "second": {"300 K": [0.24, 1.9, 12, 80], "600 K": [0.16, 1.5, 11, 74], "900 K": [0.27, 1.1, 9.8, 66]}, "third": {"300 K": [0.12, 1.2, 12, 78], "600 K": [0.12, 1.1, 11, 70], "900 K": [0.26, 1.0, 9.1, 62]}}, "undoped_seebeck_coefficient_microvolt_per_K": {"300 K": 124, "600 K": 72, "900 K": 42}, "undoped_seebeck_coefficient_with_scattering_by_density_of_states_microvolt_per_K": {"300 K": 188, "600 K": 153, "900 K": 107}, "undoped_seebeck_coefficient_by_axis_microvolt_per_K": {"best conducting": {"300 K": 212, "600 K": 95, "900 K": 29}, "second": {"300 K": 66, "600 K": 103, "900 K": 0}, "third": {"300 K": 6, "600 K": -3, "900 K": 100}}, "undoped_conductivity_over_relaxation_time_1e18_per_ohm_m_s": {"300 K": 3.1e-05, "600 K": 0.019, "900 K": 0.27}, "undoped_conductivity_over_relaxation_time_by_axis_1e18_per_ohm_m_s": {"best conducting": {"300 K": 4.4e-05, "600 K": 0.025, "900 K": 0.34}, "second": {"300 K": 3.2e-05, "600 K": 0.017, "900 K": 0.24}, "third": {"300 K": 1.7e-05, "600 K": 0.014, "900 K": 0.23}}, "undoped_carriers_of_each_sign_per_cm3": {"300 K": 71000000000000.0, "600 K": 6.3e+16, "900 K": 1.2e+18}, "fermi_level_below_the_valence_band_top_eV": {"300 K": [0.0, 0.1, 0.21, 0.43], "600 K": [-0.1, 0.03, 0.18, 0.42], "900 K": [-0.21, -0.07, 0.12, 0.39]}, "conductivity_mass_in_electron_masses": {"300 K": [0.12, 0.14, 0.2, 0.34], "600 K": [0.17, 0.18, 0.22, 0.38], "900 K": [0.23, 0.24, 0.27, 0.42]}, "seebeck_mass_in_electron_masses": {"300 K": [0.16, 0.29, 0.73, 1.3], "600 K": [0.42, 0.5, 0.78, 1.1], "900 K": [0.69, 0.71, 0.85, 1.0]}, "highest_power_factor_over_relaxation_time_1e10_W_per_m_K2_s": {"300 K": 13, "600 K": 41, "900 K": 66}, "doping_at_that_power_factor_per_cm3": {"300 K": 1e+20, "600 K": 3e+20, "900 K": 4e+20}, "seebeck_coefficient_at_that_power_factor_microvolt_per_K": {"300 K": 85, "600 K": 111, "900 K": 144}, "with_a_coefficient_of_at_least_100_microvolt_per_K": {"highest_power_factor_over_relaxation_time_1e10_W_per_m_K2_s": {"300 K": 12}, "doping_at_that_power_factor_per_cm3": {"300 K": 9e+19}, "seebeck_coefficient_at_that_power_factor_microvolt_per_K": {"300 K": 100}}, "gap_of_these_bands_eV": 0.51}, "ground_state": {"method": "r²SCAN+rVV10", "program": "dft", "energy_above_hull_meV_per_atom": 21, "magnetic_order": "none"}, "notes_on_the_results": {"notes": ["The bands are r²SCAN's, corrected by a fit to HSE06's own levels at 36 k-points. Near the edges the fit misses a point that is left out of it by about 7 meV, on average.", "The bands have a gap of 0.51 eV, against a gap of 0.34 eV in r²SCAN with spin–orbit coupling. HSE06 was made self-consistent on a thin k-mesh, which can widen a narrow gap by about 0.05 eV.", "Within 0.3 eV of their top, the valence bands have maxima at the zone-boundary point k = (0, 1, 0) (one valley), at a point near k = (0.43, 0.77, −0.4) (4 valleys, 0.12 eV lower), at the zone-boundary point k = (0, 1, 0) (one valley, 0.19 eV lower) and at Γ (one valley, 0.30 eV lower). Here k is in the reciprocal axes of the conventional cell. Valleys with a barrier of under 15 meV between them count as one.", "The undoped crystal's own electrons and holes change the coefficient by 10 μV/K or more up to 10¹⁹ per cm³ at 900 K, and the second set's often at heavier doping and lower temperature too. Those values hang on the gap, and on giving electrons and holes the same relaxation time.", "The undoped values hang on the gap, and the coefficient above all on the assumption that electrons and holes have the same relaxation time. At 300 and 600 K they hold only for a perfect crystal, since a real one's defects can outnumber so few carriers.", "The highest power factor is sought among the dopings of 10¹⁷ to 10²¹ per cm³ that give the coefficient the carriers' own sign, and leave the Fermi level within 0.5 eV of the gap. At 300 K its coefficient is under 100 μV/K in size, so the carriers' own conduction of heat would leave a poor thermoelectric."]}, "run_times": {"this_property": ["r²SCAN single point, 2 runs (12 atoms): 13 s (3×3×3 k-mesh) and 25 s (108 k-points) on 4 vCPUs (AMD EPYC).", "r²SCAN single point with band energies, 2 runs (12 atoms, 4×4×4 k-mesh): 10 s (bands at 35 k-points) and 19 s (bands at 95 k-points) on 16 vCPUs (AMD EPYC).", "r²SCAN+SOC single point with band energies, 12 runs (12 atoms, 60 k-points): from 19 s (bands at 6 k-points) to 2.4 min (bands at 65 k-points) on 16 vCPUs (Intel Xeon), summing to 14 min.", "Gaussian-process model of a hybrid's correction to the bands, 3 runs: 1 to 3 s each on 4 vCPUs (AMD EPYC), summing to 6 s.", "HSE06+SOC single point with band energies, 3 runs (12 atoms, 12 k-points, light settings): from 70 s to 85 s (both of those: bands at 9 k-points) on 32 vCPUs (Intel Xeon), summing to 4.0 min.", "BoltzTraP2, band interpolation and Boltzmann transport (12 atoms, 11 bands, 506 irreducible k-points): 18 s on 4 vCPUs (AMD EPYC).", "BoltzTraP2, band interpolation and search for valleys (12 atoms, 11 bands, 506 irreducible k-points): 14 s on 4 vCPUs (AMD EPYC).", "Together these used 6.0 vCPU-hours."]}}